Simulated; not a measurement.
{"formula": "YBi2O4I", "space_group": "P4/mmm", "property": "lattice thermal conductivity", "of": {"temperature_K": 300}, "method": {"name": "the phonons' Boltzmann equation with three-phonon, four-phonon and isotope scattering, and wave-like tunnelling between branches, on forces from r²SCAN", "program": "The DFT code, phono3py 4.13 and FourPhonon 1.3, with our own scripts for the force constants", "known_error": "In our test of r²SCAN near 300 K on 44 crystals that are bonded in three dimensions, it lay typically 13% above single crystals' measured values and 50% above polycrystals', and one in ten was off by a factor of 2."}, "notes": ["The conductivity is a mean over directions, for the perfect lattice as it is at 0 K, whether or not that survives to this temperature.", "The force constants were fitted to the forces in 90 randomly displaced supercells, with Born charges found by perturbation theory with r²SCAN.", "The strongest bonds set the cubic forces' share, which says little of a loosely held atom.", "The carriers' medians are weighted by the heat that each mode carries, and that of the free path needn't be the product of the other two. These medians follow whichever modes still carry the heat, so more scattering can raise them.", "The carriers' speed along a direction is only its part that way, and the figures that name no direction are of the mean.", "Branches are counted from the lowest at each wavevector.", "The phonons' mesh has 1,125 wavevectors, and a listed mode's share of the heat is that of all its equivalent wavevectors together. The modes nearest Γ also stand for the longer waves that the mesh misses, so their shares, and those of the lowest frequencies, depend on the mesh.", "Tunnelling between branches is in the conductivity, and is left out of the shares of the heat and of the medians.", "Wavevectors q are in the reciprocal axes of the conventional cell.", "The vibrations are calculated without spin–orbit coupling, which can shift them with such heavy atoms.", "The remaining notes are on the crystal's structure and ground state.", "The gap in r²SCAN is typically 20 to 30% too narrow, by our tests.", "With spin–orbit coupling a gap in r²SCAN is usually too narrow, so it needn't be nearer the real one than the gap without."], "values": {"conductivity_W_per_m_K": 6.0, "conductivity_by_axis_W_per_m_K": {"a": 8.3, "b": 8.3, "c": 1.4}, "isotopically_pure_conductivity_W_per_m_K": 6.0, "conductivity_in_100_nm_grains_W_per_m_K": 4.6, "conductivity_by_axis_within_one_100_nm_grain_W_per_m_K": {"a": 6.5, "b": 6.5, "c": 0.83}, "frequency_below_which_heat_is_carried_in_100_nm_grains_cm-1": {"50%": 76, "90%": 300}, "percent_of_heat_by_the_lowest_three_branches_in_100_nm_grains": 43, "lattice_thermal_diffusivity_mm2_per_s": 3.1, "isochoric_heat_capacity_MJ_per_m3_K": 1.93, "heat_carriers": {"median_free_path_nm": 19, "median_speed_km_per_s": 2.0, "median_lifetime_ps": 11, "percent_of_heat_capacity_that_carries_half_the_heat": 5.2}, "heat_carriers_along_the_best_direction": {"median_speed_km_per_s": 1.7, "median_lifetime_ps": 10, "percent_of_heat_capacity_that_carries_half_the_heat": 3.7}, "heat_carriers_along_the_worst_direction": {"median_speed_km_per_s": 1.3, "median_lifetime_ps": 35, "percent_of_heat_capacity_that_carries_half_the_heat": 0.14}, "frequency_below_which_heat_is_carried_cm-1": {"50%": 71, "90%": 270}, "percent_of_heat_by_frequency_cm-1": {"0 to 50": 34, "50 to 100": 45, "100 to 150": 6, "150 to 200": 4, "200 to 250": 1, "250 to 300": 3, "300 to 350": 4, "over 350": 4}, "percent_of_heat_by_branch": {"1": 13, "2": 23, "3": 16, "4": 6, "5": 7, "6": 6, "7 to 24": 28}, "modes_that_carry_the_most_heat": [{"branch": 2, "at": "q = (1/15, 0, 0)", "equivalent_wavevectors": 4, "frequency_cm-1": 18, "speed_km_per_s": 3.0, "lifetime_ps": 140, "percent_of_heat": 3.6}, {"branch": 3, "at": "q = (1/15, 0, 0)", "equivalent_wavevectors": 4, "frequency_cm-1": 26, "speed_km_per_s": 4.5, "lifetime_ps": 48, "percent_of_heat": 2.8}, {"branch": 1, "at": "q = (1/15, 0, 1/5)", "equivalent_wavevectors": 8, "frequency_cm-1": 20, "speed_km_per_s": 2.1, "lifetime_ps": 86, "percent_of_heat": 2.2}, {"branch": 2, "at": "q = (1/15, 0, 1/5)", "equivalent_wavevectors": 8, "frequency_cm-1": 22, "speed_km_per_s": 2.6, "lifetime_ps": 35, "percent_of_heat": 1.4}, {"branch": 3, "at": "q = (1/15, 1/15, 1/5)", "equivalent_wavevectors": 8, "frequency_cm-1": 42, "speed_km_per_s": 3.9, "lifetime_ps": 17, "percent_of_heat": 1.3}, {"branch": 2, "at": "q = (1/15, 1/15, 0)", "equivalent_wavevectors": 4, "frequency_cm-1": 19, "speed_km_per_s": 2.3, "lifetime_ps": 92, "percent_of_heat": 1.3}, {"branch": 3, "at": "q = (1/15, 0, 1/5)", "equivalent_wavevectors": 8, "frequency_cm-1": 31, "speed_km_per_s": 3.5, "lifetime_ps": 18, "percent_of_heat": 1.2}, {"branch": 2, "at": "q = (2/15, 1/15, 0)", "equivalent_wavevectors": 8, "frequency_cm-1": 32, "speed_km_per_s": 2.5, "lifetime_ps": 42, "percent_of_heat": 1.2}], "heat_capacity_weighted_anharmonic_linewidth_percent_of_frequency": 2.9, "cubic_forces_at_classical_thermal_displacements_percent_of_harmonic": 15, "four_phonon_percent_of_heat_carrying_phonons_scattering": 14, "tunnelling_percent_of_conductivity": 4}, "structure": {"cell": {"a": 3.91, "c": 9.681}, "sites": [["Y", "1a", 0, 0, 0], ["Bi", "2h", 0.5, 0.5, 0.2545], ["O", "4i", 0, 0.5, 0.1418], ["I", "1b", 0, 0, 0.5]], "relaxed_in": "r²SCAN", "starting_structure": "a measured one from the Crystallography Open Database"}, "ground_state": {"method": "r²SCAN", "program": "dft", "energy_above_hull_meV_per_atom": 0, "magnetic_order": "none"}, "notes_on_the_results": {"notes": ["The conductivity would be 25% higher without four-phonon scattering, and 2% lower in the relaxation-time approximation.", "Our own correction for the longest sound waves, which phono3py's mesh samples poorly, gives 6% of the conductivity.", "The grains' walls are taken to scatter every phonon. The conductivity in grains includes 0.24 W/(m K) of tunnelling, which was calculated again with the walls' scattering added to the modes' widths. The values by axis within one grain include tunnelling.", "Tunnelling isn't calculated again for the mean values without four-phonon scattering and with one isotope of each element, but is held at 0.24 W/(m K).", "By the fitted force constants, the lowest optical mode at Γ is 57 cm⁻¹, moving the atoms mostly perpendicular to c, with 81% of its kinetic energy on I and 17% on Bi; and the lowest mode of the waves that double the cell, at Z, is 25 cm⁻¹, moving the atoms mostly perpendicular to c, with 76% of its kinetic energy on Bi and 14% on Y. Under 40 cm⁻¹ the fit can be off by tens of cm⁻¹, and can hide a weak instability. A mode can be low because its atoms are heavy, so these shares needn't show which atom is held most loosely.", "A separate calculation of its harmonic spectrum, by frozen waves, found no imaginary mode at its own wavevectors."]}, "run_times": {"this_property": ["Drawing of randomly displaced supercells: 2 s on 4 vCPUs (AMD EPYC).", "r²SCAN single point, 60 runs: from 11 s (24 atoms, 12 k-points) to 32 s (40 atoms, 2×2×2 k-mesh) on 4 vCPUs (AMD EPYC), summing to 26 min.", "r²SCAN single point, 34 runs: from 8 s (32 atoms, 18 k-points) to 24 s (40 atoms, 3×3×3 k-mesh) on 16 vCPUs (AMD EPYC), summing to 7.2 min.", "r²SCAN DFPT permittivity and Born charges with their ground state (8 atoms, 100 k-points, further k-points of its own for the field's response): 63 s on 4 vCPUs (AMD EPYC).", "phono3py and FourPhonon, phonon Boltzmann transport with three-phonon scattering and randomly sampled four-phonon processes, after a fit of force constants to given forces (8 atoms, 1,125 three-phonon q-points): 2.2 min on 16 vCPUs (Intel Xeon).", "Together these used 4.3 vCPU-hours."]}}